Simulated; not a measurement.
{"formula": "SrBi2Ta2O9", "space_group": "Cmc2_1", "property": "core-level shift in X-ray photoemission", "of": {"line": "Ta 4f", "reference": "tantalum, in space group 229"}, "method": {"name": "r²SCAN without spin–orbit coupling, with a core electron taken out of one atom in a supercell of 168 atoms, and the valence electrons relaxed (ΔSCF). Our own script subtracts the reference crystal's result", "program": "VASP 6.6.1, with our DFT code and pydefect 0.10.1 for a charged supercell's images", "known_error": "In our tests on 16 lines of oxides with a gap, 11 shifts were 0.4 to 1.5 eV above the measured ones, by 1.1 on average, and the others, which were Ti's and those of the narrow-gap Bi₂O₂Se, were up to 0.8 below them."}, "notes": ["The hole leaves the supercell charged. The screening part includes a correction of +0.29 eV for its periodic images, with the electrons' permittivity of 5.1 to 5.2 that our DFT code gives in r²SCAN.", "Counted from the valence band's top, as the known error's measurements of such crystals are too, a shift tells as much of that top as of the atom's charge. Counted from the Fermi level, as most spectra are, the line would lie higher by up to that top's real distance from the conduction band. The top is r²SCAN's, whose error differs between kinds of state, so a small shift between two crystals with unlike tops may be the functional's.", "A positive shift is a higher binding energy than the reference's. The initial-state part is from the level's depth in the ground state, and the screening part is positive where the hole is screened less well than in the reference. Satellites, vibrations and surfaces are left out.", "The level's depth is from the crystal's own cell, and the screening part from two runs of the supercell with the same settings, with the hole and without. There the hole's atom is a species of its own, and the others may have softer PAW files.", "The reference was calculated at its measured structure."], "structure": {"cell": {"a": 25.136, "b": 5.553, "c": 5.558}, "sites": [["Sr", "4a", 0, 0.2479, 0], ["Bi", "8b", 0.1999, 0.2819, 0.0865], ["Ta", "8b", 0.0833, 0.2521, 0.4971], ["O", "4a", 0, 0.2068, 0.4828], ["O", "8b", 0.0675, 0.491, 0.7453], ["O", "8b", 0.0836, 0.0132, 0.2252], ["O", "8b", 0.1567, 0.317, 0.4772], ["O", "8b", 0.2502, 0.0203, 0.2954]], "relaxed_in": "r²SCAN", "starting_structure": "a measured one from the Crystallography Open Database"}, "values": {"binding_energy_from_the_valence_band_top_eV": 23.49, "binding_energy_shift_eV": 1.89, "initial_state_part_eV": 0.14, "screening_part_eV": 1.75, "counted_from": "the valence band's top", "reference_counted_from": "the Fermi level"}, "ground_state": {"method": "r²SCAN", "program": "our DFT code", "energy_above_hull_meV_per_atom": 0, "magnetic_order": "none"}, "notes_on_the_results": {"notes": ["The remaining notes are on the crystal's structure and ground state.", "Without spin–orbit coupling, a wide gap in r²SCAN of an oxide of Bi is typically within about 10% of the measured edge of absorption."]}, "run_times": {"this_property": ["Our DFT code, r²SCAN DFPT permittivity and Born charges with their ground state (28 atoms, 60 k-points, further k-points of its own for the field's response): 49 s on 16 vCPUs (AMD EPYC).", "pydefect, image-charge correction: 2 s on 4 vCPUs (AMD EPYC).", "Its runs, timed or not, include those on its reference."]}}